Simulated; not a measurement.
{"formula": "Ir4Si5", "space_group": "P2_1/m", "property": "Bader charges", "method": {"name": "r²SCAN, with Bader's analysis of the density", "program": "our DFT code", "known_error": "In our tests on over 100 crystals, our DFT code's and VASP's mean charges of an element differed by 0.01 e in the median, and by about 0.3 e at most, in perchlorates, where our DFT code's match a calculation with all the electrons."}, "notes": ["Sites are numbered by element in the order of the structure's list, and are given only where an element's atoms differ by 0.05 e or more.", "A Bader charge is not an oxidation state: in a salt it's usually smaller, and in an alloy it also counts how the atoms share the space.", "Our own script averages the atoms' charges, and gives any maximum of the density on a bond between two like atoms of a non-metal or metalloid to those atoms.", "Electrons between the atoms, as in an electride, count as an atom's unless the density has a maximum there.", "The values leave out spin–orbit coupling."], "caution": "The crystal's structure or ground state is in some doubt; see the notes after the results.", "values": {"mean_charges_e": {"Ir": -1.67, "Si": 1.33}, "charges_of_unlike_sites_e": {"Ir1": -1.55, "Ir2": -1.63, "Ir3": -1.98, "Ir4": -1.51, "Si1": 1.01, "Si2": 1.94, "Si3": 1.27, "Si4": 1.11, "Si5": 1.33}, "mean_basin_volumes_Å3": {"Ir": 20.8, "Si": 9.4}}, "structure": {"cell": {"a": 5.912, "b": 3.622, "c": 12.376, "beta": 100.15}, "sites": [["Ir", "2e", 0.1043, 0.25, 0.2733], ["Ir", "2e", 0.2178, 0.25, 0.0489], ["Ir", "2e", 0.2948, 0.25, 0.7305], ["Ir", "2e", 0.2995, 0.25, 0.5008], ["Si", "2e", 0.0298, 0.25, 0.8583], ["Si", "2e", 0.4677, 0.25, 0.2246], ["Si", "2e", 0.4944, 0.25, 0.922], ["Si", "2e", 0.6438, 0.25, 0.6372], ["Si", "2e", 0.8917, 0.25, 0.4256]], "relaxed_in": "r²SCAN", "starting_structure": "a calculated one from the Materials Project"}, "ground_state": {"method": "r²SCAN", "program": "our DFT code", "energy_above_hull_meV_per_atom": 0, "magnetic_order": "none"}, "notes_on_the_results": {"notes": ["The remaining notes are on the crystal's structure and ground state.", "Learned potentials relaxed some other structures of this formula and put them higher, and DFT didn't calculate them, so one may still be lower."]}, "run_times": {"this_property": ["Our DFT code, r²SCAN single point with Bader charges (18 atoms, 336 k-points): 43 s on 16 vCPUs (Intel Xeon)."]}}